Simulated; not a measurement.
{"material": "amorphous Ti₅₃Ta₃₀Nb₁₁Si₆ oxide", "family": "optical oxide films and glasses", "design": {"base": "Ti", "second": "Nb", "second_percent": 11, "third": "Si", "third_percent": 6, "fourth": "Ta", "fourth_percent": 30}, "nominal_atomic_percent": {"Nb": 3.43, "O": 68.8, "Si": 1.87, "Ta": 9.36, "Ti": 16.54}, "method": "One cell of this glass, which learned potentials quenched from the melt and DFT then relaxed. One cell's values scatter about the glass's. Springs kept the hot anions from pairing. So fast a quench leaves more disorder than a real glass has, and the composition may really crystallise or unmix. VASP then calculated the cells in r²SCAN+rVV10 at one k-point, without spin. A cell counts as relaxed if no force is over 0.15 eV/Å. A learned potential proposes how the ions follow a strain or a field, and directions in which it slides are pinned. That can leave one cell's modulus a fifth too high. The moduli are Voigt's averages, an upper bound. Neighbours are counted within 1.32 times the cation's usual distance to its three nearest anions, and their means are over the cations. The mean bond length averages each kind of bond's median. The formation energy is from the elements' crystals and molecules, whose runs had their own cutoff and k-meshes, with no correction. The electrons' responses are plain r²SCAN's. The spectrum is of independent electrons on a finer mesh, with the empty bands raised by HSE06's shift. Tauc's line is fitted where α is 30,000 to 200,000 per cm, and no gap is given where it ends well below the cells' lowest transitions. The index is at 633 nm, from ε∞ in a finite field, with that spectrum's dispersion.", "check_against_measurements": {"summary": "Against measurements on dense films and bulk glasses of oxides and oxynitrides, this method's mean error, and its root-mean-square error in a change, were: density 1% low and 5% (45 cases); Young's modulus 18% low and 21% (29 cases); index 1% high and 3% (34 cases); dielectric constant κ 3% low and 37% (76 cases); Tauc gap 13% low and 23% (31 cases, and 1 with no value). Over amorphous materials of all sorts, they were 1% high and 2% for 50 bond lengths, and 1% high and 13% for 53 coordination numbers. No formation energy or thermal conductivity was compared.", "properties": {"density": {"bar": "met", "least_change_taken_as_resolved": "12%"}, "Young's modulus": {"bar": "missed, with an error in a change of 21% (23% among films), against a bar of 11% and 64% for predicting no change", "least_change_taken_as_resolved": "26%"}, "refractive index": {"bar": "missed, with an error in a change of 4.1% among films, against a bar of 3.5% and 19% for predicting no change", "least_change_taken_as_resolved": "7%"}, "dielectric constant κ": {"bar": "missed, with an error in a change of 37% (45% among films), against a bar of 15% and 90% for predicting no change", "least_change_taken_as_resolved": "57%"}, "Tauc gap": {"bar": "missed, with an error in a change of 23%, against a bar of 9% and 39% for predicting no change", "least_change_taken_as_resolved": "26%"}, "mean bond length": {"bar": "missed, with an error in a change of 2.7% among films, against a bar of 2% and 22% for predicting no change", "least_change_taken_as_resolved": "4%"}, "mean coordination number": {"bar": "missed, with an error in a change of 13% (15% among films), against a bar of 10% and 69% for predicting no change", "least_change_taken_as_resolved": "17%"}}}, "atoms_in_the_cell": {"Nb": 4, "O": 71, "Si": 1, "Ta": 10, "Ti": 17}, "density_g_per_cm3": 5.56, "youngs_modulus_gpa": 105.114, "mean_coordination": 5.75, "mean_bond_length_angstrom": 1.953, "formation_energy_ev_per_atom": -3.123, "static_dielectric_constant": 27.037, "refractive_index": 2.317, "tauc_gap_ev": 4.086, "bulk_modulus_gpa": 96.54, "shear_modulus_gpa": 39.86, "electronic_dielectric_constant": 5.082, "hse06_gap_between_levels_at_gamma_ev": 4.004, "failures": [], "structure_from_the_learned_potential": {"cubic_cell_side_angstrom": 10.744, "positions_angstrom": {"Nb": [[2.481, 9.064, 1.299], [1.376, 5.611, 1.118], [5.419, 4.769, 9.249], [2.038, 0.348, 6.888]], "O": [[8.395, 1.271, 1.883], [3.807, 6.169, 9.196], [9.025, 5.857, 3.816], [7.524, 3.933, 6.14], [0.228, 4.921, 5.526], [0.969, 7.044, 7.612], [4.184, 3.581, 8.444], [9.599, 4.177, 7.928], [5.081, 7.251, 2.193], [6.091, 1.326, 8.242], [7.372, 5.882, 1.646], [2.595, 2.419, 2.028], [5.759, 9.647, 9.135], [8.612, 6.434, 6.39], [9.606, 3.368, 2.426], [7.364, 2.987, 3.514], [8.686, 4.257, 0.016], [4.731, 7.928, 7.561], [5.072, 4.604, 2.992], [5.708, 10.455, 3.592], [3.698, 1.841, 6.679], [8.787, 10.471, 9.448], [6.834, 10.169, 0.92], [10.666, 1.069, 3.459], [9.831, 8.671, 7.893], [4.867, 4.307, 6.019], [5.918, 6.598, 10.318], [10.204, 6.031, 1.347], [7.37, 8.069, 8.29], [1.268, 7.549, 4.888], [1.216, 9.417, 3.185], [6.955, 3.762, 8.568], [3.19, 4.939, 1.364], [2.554, 2.176, 9.709], [2.634, 3.927, 4.714], [5.077, 10.364, 6.293], [1.88, 7.257, 1.719], [3.215, 0.1, 8.337], [8.842, 6.234, 9.109], [6.189, 5.872, 7.649], [6.342, 5.836, 4.779], [7.224, 8.415, 3.25], [6.439, 8.047, 5.674], [0.689, 9.117, 0.316], [9.099, 1.799, 7.197], [1.203, 4.653, 2.871], [0.09, 10.233, 5.812], [1.299, 2.154, 6.329], [2.926, 0.12, 4.897], [7.858, 10.33, 6.884], [9.706, 3.037, 4.874], [5.551, 4.17, 0.221], [4.957, 1.245, 10.465], [0.441, 3.369, 0.431], [3.623, 9.156, 2.913], [3.655, 8.554, 10.68], [4.561, 2.506, 3.951], [10.557, 0.977, 0.331], [9.517, 8.369, 4.894], [9.362, 9.574, 2.156], [4.067, 7.642, 4.831], [0.587, 0.327, 8.106], [6.248, 1.929, 5.647], [2.381, 0.124, 0.922], [1.552, 4.185, 7.668], [8.964, 8.145, 10.519], [8.399, 0.158, 4.17], [1.306, 5.732, 10.006], [7.856, 1.875, 10.3], [3.256, 5.785, 6.739], [2.127, 9.148, 6.484]], "Si": [[8.814, 7.861, 8.904]], "Ta": [[10.583, 3.407, 6.559], [3.037, 3.693, 6.468], [5.044, 6.426, 6.198], [6.109, 3.801, 4.546], [6.617, 0.476, 10.092], [4.755, 0.806, 4.854], [6.344, 9.297, 7.2], [1.639, 1.85, 0.497], [10.341, 10.067, 3.924], [9.314, 2.61, 0.678]], "Ti": [[8.737, 6.028, 0.387], [8.896, 1.893, 3.565], [7.291, 2.362, 7.201], [0.372, 8.205, 6.337], [4.154, 1.603, 8.814], [9.514, 10.68, 7.787], [8.146, 7.143, 4.757], [8.1, 5.193, 7.571], [7.508, 10.141, 2.64], [9.853, 9.79, 0.353], [3.186, 3.854, 2.904], [10.301, 4.6, 3.795], [5.647, 5.624, 1.484], [5.291, 8.348, 3.528], [2.525, 8.812, 4.576], [2.063, 5.879, 8.344], [4.84, 7.811, 9.472]]}}, "structure_relaxed_by_dft": {"cubic_cell_side_angstrom": 10.749, "positions_angstrom": {"Nb": [[2.474, 9.062, 1.306], [1.387, 5.605, 1.112], [5.429, 4.765, 9.262], [2.03, 0.341, 6.895]], "O": [[8.368, 1.267, 1.91], [3.815, 6.157, 9.205], [9.017, 5.862, 3.827], [7.52, 3.944, 6.149], [0.24, 4.941, 5.515], [0.944, 7.006, 7.589], [4.193, 3.573, 8.431], [9.597, 4.177, 7.923], [5.076, 7.253, 2.185], [6.102, 1.315, 8.238], [7.383, 5.919, 1.658], [2.581, 2.402, 2.035], [5.766, 9.648, 9.143], [8.617, 6.448, 6.392], [9.633, 3.357, 2.435], [7.401, 3.047, 3.512], [8.681, 4.276, 0.034], [4.734, 7.934, 7.57], [5.059, 4.623, 2.984], [5.714, 10.487, 3.569], [3.708, 1.833, 6.659], [8.783, 10.475, 9.449], [6.849, 10.169, 0.913], [10.666, 1.077, 3.457], [9.857, 8.674, 7.918], [4.88, 4.33, 6.011], [5.922, 6.585, 10.319], [10.211, 6.021, 1.389], [7.38, 8.063, 8.3], [1.282, 7.535, 4.888], [1.215, 9.431, 3.198], [6.963, 3.764, 8.575], [3.182, 4.919, 1.347], [2.551, 2.171, 9.706], [2.639, 3.923, 4.721], [5.103, 10.364, 6.267], [1.888, 7.255, 1.727], [3.234, 0.087, 8.323], [8.856, 6.234, 9.121], [6.189, 5.875, 7.659], [6.358, 5.85, 4.756], [7.226, 8.438, 3.279], [6.443, 8.031, 5.705], [0.673, 9.114, 0.337], [9.105, 1.792, 7.19], [1.217, 4.646, 2.871], [0.067, 10.243, 5.828], [1.305, 2.151, 6.337], [2.923, 0.107, 4.906], [7.881, 10.31, 6.88], [9.712, 3.059, 4.887], [5.56, 4.164, 0.23], [4.964, 1.242, 10.464], [0.432, 3.376, 0.414], [3.627, 9.168, 2.909], [3.646, 8.546, 10.683], [4.57, 2.513, 3.922], [10.547, 0.974, 0.363], [9.534, 8.369, 4.892], [9.362, 9.583, 2.168], [4.081, 7.665, 4.838], [0.586, 0.341, 8.125], [6.243, 1.938, 5.636], [2.369, 0.114, 0.902], [1.552, 4.189, 7.668], [8.968, 8.143, 10.538], [8.41, 0.165, 4.187], [1.292, 5.749, 10.004], [7.861, 1.88, 10.316], [3.26, 5.791, 6.752], [2.1, 9.14, 6.496]], "Si": [[8.824, 7.867, 8.918]], "Ta": [[10.599, 3.415, 6.563], [3.055, 3.695, 6.478], [5.058, 6.432, 6.199], [6.11, 3.813, 4.53], [6.633, 0.473, 10.085], [4.742, 0.818, 4.852], [6.344, 9.301, 7.214], [1.631, 1.845, 0.496], [10.33, 10.07, 3.936], [9.31, 2.623, 0.686]], "Ti": [[8.755, 6.048, 0.409], [8.914, 1.903, 3.582], [7.297, 2.374, 7.186], [0.361, 8.19, 6.33], [4.155, 1.605, 8.821], [9.518, 10.686, 7.785], [8.139, 7.151, 4.743], [8.107, 5.222, 7.583], [7.501, 10.19, 2.638], [9.847, 9.805, 0.369], [3.185, 3.837, 2.911], [10.321, 4.623, 3.797], [5.66, 5.632, 1.482], [5.3, 8.358, 3.515], [2.527, 8.808, 4.577], [2.062, 5.883, 8.346], [4.838, 7.807, 9.479]]}}, "run_times": ["melt and quench on the learned potential PET-MAD-S 1.6 (with VASP's single points, to correct its pressure), 6 runs (96 to 103 atoms): 3,467 to 8,192 s each on 4 vCPUs (Intel Xeon).", "r²SCAN+rVV10 relaxation in VASP, 6 runs (96 to 103 atoms): 588 to 1,933 s each on 16 vCPUs (AMD EPYC, Intel Xeon).", "r²SCAN response to a field in VASP, 4 runs (96 to 103 atoms): 1,063 to 2,549 s each on 16 vCPUs (AMD EPYC, Intel Xeon).", "r²SCAN+rVV10 force constants in VASP, 4 runs (96 to 103 atoms): 589 to 948 s each on 16 vCPUs (AMD EPYC).", "r²SCAN+rVV10 elastic constants in VASP, 6 runs (96 to 103 atoms): 927 to 1,874 s each on 16 vCPUs (AMD EPYC).", "HSE06 levels in VASP, 4 runs (96 to 103 atoms): 236 to 362 s each on 16 vCPUs (AMD EPYC).", "r²SCAN optical spectrum in VASP, 4 runs (96 to 103 atoms): 628 to 914 s each on 16 vCPUs (AMD EPYC, Intel Xeon)."]}